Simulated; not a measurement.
{"formula": "CuCl", "space_group": "F-43m", "property": "the electronic and static permittivities, Born charges and optical vibrations at Γ", "method": {"name": "the dielectric response, starting from the crystal as relaxed in HSEsol", "program": "our DFT code", "run_in": "HSEsol", "as_run": ["Our DFT code calculated the response to a field and the vibrations at Γ by perturbation theory in HSEsol, for the relaxed crystal."], "by_quantity": ["birefringence: HSEsol, of the electrons alone, at long wavelengths; in size", "refractive index: HSEsol, of the electrons alone, at long wavelengths"], "in_general": "Perturbation theory gives the electronic permittivity and, except in most magnets, the Born charges. Where it can't take the ground state's functional, another stands in. Harmonic vibrations give the ions' part. Against measurements, r²SCAN's electronic permittivity was typically 5% off (HSE06's 2%), at worst 31% high or 66% low, and the top frequency 3%. Across 120 crystals, r²SCAN's static permittivity was typically 4% off below 20, and 21% above. Our DFT code gives the electrons' response and force constants. A repeat uses VASP. Our own scripts take slopes where runs give only forces or Berry phases, impose symmetry and sum rules, find the modes, and apply Gonze and Lee's formulas."}, "notes": ["Our DFT code calculated the response to a field and the vibrations at Γ by perturbation theory in HSEsol, for the relaxed crystal."], "structure": {"cell": {"a": 5.343}, "sites": [["Cu", "4a", 0, 0, 0], ["Cl", "4c", 0.25, 0.25, 0.25]], "relaxed_in": "HSEsol", "starting_structure": "a measured one from the Crystallography Open Database"}, "values": {"electronic_permittivity": 3.87, "static_permittivity": 5.9, "refractive_index": 1.968, "birefringence": 0, "lowest_optical_vibration_at_Γ_in_cm⁻¹": 170, "highest_vibration_at_Γ_without_the_longitudinal_shift_in_cm⁻¹": 170, "highest_vibration_at_Γ_with_the_longitudinal_shift_in_cm⁻¹": 210}, "notes_on_the_results": {"notes": ["Electronic permittivity ε∞, with the ions held: 3.87. Well below the gap and above the vibrations, the mean gives a refractive index of 1.968.", "Born charges in e, as means over directions: Cu +1.03, Cl −1.03.", "Static permittivity, with the ions free and the cell held: 5.94. The ions' part comes from the vibration at 170 cm⁻¹, whose kinetic energy is 64% Cl and 36% Cu.", "Optical vibrations at Γ, without the longitudinal shift, in cm⁻¹: 170* (×3). Those marked * are infrared-active. With the field that a long polar wave brings, the highest frequency in any direction is 210 cm⁻¹."]}, "run_times": {"this_calculation": ["Our DFT code, HSEsol DFPT Γ-point phonons with their ground state (2 atoms, 8×8×8 k-mesh): 2.0 min on 16 vCPUs (Intel Xeon).", "Our DFT code, HSEsol single point (2 atoms, 6×6×6 k-mesh): 5 s on 16 vCPUs (Intel Xeon).", "Our DFT code, HSEsol DFPT permittivity and Born charges with their ground state (2 atoms, 6×6×6 k-mesh, 6×6×6 k-mesh for the field's response in a reduced basis, 4×4×4 k-mesh for the exact exchange in that response): 34 s on 16 vCPUs (Intel Xeon).", "Together these used 43 vCPU-minutes."]}}